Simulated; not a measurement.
{"formula": "(NH4)4HgBr6", "space_group": "P4/mnc", "property": "electric field gradients and quadrupole couplings", "method": {"name": "r²SCAN+rVV10", "program": "dft", "known_error": "These runs use's own PAW data, which differ from the ground state's."}, "notes": ["The gradients are for atoms at rest. Vzz is the tensor's principal value of largest size. A coupling is the size of eQVzz/h, for the isotope's tabulated quadrupole moment Q (Stone, IAEA, INDC(NDS)-0833, 2021). A site's number counts its element's sites in the structure's order.", "Spin–orbit coupling is left out, which can move the gradients at and beside Hg. In our tests it moved some heavy elements' by next to nothing, and Bi's in Bi₂Se₃ by over half.", "We haven't compared a gradient at Hg with measurement, so the known error doesn't cover it.", "Our tests had no ²H, and no ¹⁴N in a molecule. Where water or a CH₃, NH₃ or NH₄ group turns, a measured coupling is an average, and can be far smaller.", "The remaining notes are on the crystal's structure and ground state.", "In a crystal of molecules, the gap in r²SCAN+rVV10 was typically 35 to 45% narrower than by G₀W₀ in our tests."], "caution": "Some of these results are doubtful; see the notes after them.", "structure": {"cell": {"a": 9.006, "c": 8.802}, "sites": [["N", "8g", 0.1443, 0.6443, 0.25], ["H", "16i", 0.0549, 0.6427, 0.1762], ["H", "16i", 0.142, 0.741, 0.3111], ["Hg", "2a", 0, 0, 0], ["Br", "4e", 0, 0, 0.2883], ["Br", "8h", 0.1351, 0.3246, 0]], "relaxed_in": "r²SCAN+rVV10", "starting_structure": "a calculated one from the Materials Project"}, "values": {"sites": {"N": {"Vzz_1e21_V_per_m2": 0.28, "asymmetry": 0.88, "isotope": "14N", "quadrupole_coupling_size_MHz": 0.138, "highest_NQR_line_MHz": 0.134}, "H1": {"Vzz_1e21_V_per_m2": 2.64, "asymmetry": 0.01, "isotope": "2H", "quadrupole_coupling_size_MHz": 0.183, "highest_NQR_line_MHz": 0.137}, "H2": {"Vzz_1e21_V_per_m2": 3.01, "asymmetry": 0.02, "isotope": "2H", "quadrupole_coupling_size_MHz": 0.208, "highest_NQR_line_MHz": 0.157}, "Hg": {"Vzz_1e21_V_per_m2": -38.5, "asymmetry": 0.0, "Vzz_axis": "along c (towards a neighbouring Br)", "isotope": "201Hg", "quadrupole_coupling_size_MHz": 361, "highest_NQR_line_MHz": 180}, "Br1": {"Vzz_1e21_V_per_m2": 40.5, "asymmetry": 0.0, "isotope": "79Br", "quadrupole_coupling_size_MHz": 303, "highest_NQR_line_MHz": 151}, "Br2": {"Vzz_1e21_V_per_m2": 4.04, "asymmetry": 0.41, "isotope": "79Br", "quadrupole_coupling_size_MHz": 30.2, "highest_NQR_line_MHz": 15.5}}}, "ground_state": {"method": "r²SCAN+rVV10", "program": "dft", "energy_above_hull_meV_per_atom": 3, "magnetic_order": "none"}, "notes_on_the_results": {"notes": ["Where the asymmetry is near 1, Vzz's sign and axis say little."]}, "run_times": {"this_property": ["r²SCAN+rVV10 single point with electric field gradients (54 atoms, 54 k-points): 29 s on 4 vCPUs (Intel Xeon)."]}}